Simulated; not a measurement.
{"formula": "ZrFe2", "space_group": "Fd-3m", "property": "relaxed structure and ground state", "method": {"name": "PBE+D3", "program": "dft", "in_general": "The crystal is relaxed with density functional theory in a plane-wave PAW code, using PBE+D3, with spin. That is PBE, a GGA functional, with the D3(BJ) correction for dispersion forces. DFT starts from a learned potential's guess (PET-MAD or PET-OMat) where that lies near the starting structure, and from the starting structure too where the guess goes far. A few collinear magnetic orders are tried wherever a moment survives, and the relaxation keeps the starting symmetry unless such an order lowers it. All this is at 0 K, for perfectly ordered crystals, without zero-point energy, spin–orbit coupling or a Hubbard U."}, "values": {"volume_Å3_per_atom": 14.02, "density_g_per_cm3": 8.01, "formation_energy_eV_per_atom": -0.32, "band_gap_eV": 0.0, "magnetic_order": "ferromagnetic", "net_spin_moment_μB_per_formula_unit": 2.97, "largest_atomic_spin_moment_μB": 1.81}, "structure": {"origin_choice": 2, "cell": {"a": 6.955}, "sites": [["Zr", "8a", 0.125, 0.125, 0.125], ["Fe", "16d", 0.5, 0.5, 0.5]], "relaxed_in": "PBE+D3", "starting_structure": "a measured one from the Crystallography Open Database", "before_relaxation": {"space_group": "Fd-3m", "origin_choice": 2, "cell": {"a": 7.087}, "sites": [["Zr", "8a", 0.125, 0.125, 0.125], ["Fe", "16d", 0.5, 0.5, 0.5]]}}, "measured": ["Measured at an unlisted temperature: a = 7.087 Å (Brückner et al., Physica Status Solidi 23, 475, 1967; COD 1523305). The relaxed volume is 5.5% smaller."], "notes_on_the_results": {"notes": ["Relaxed ZrFe₂: space group Fd-3m, 6 atoms in the primitive cell, 14.02 Å³ per atom, 8.01 g/cm³", "Neighbours: Zr has 12 Fe at 2.88 Å and 4 Zr at 3.01 Å. Fe has 6 Fe at 2.46 Å and 6 Zr at 2.88 Å [icosahedron].", "Formation energy: −0.320 eV per atom, from hcp Zr (space group P6_3/mmc) and ferromagnetic bcc Fe (space group Im-3m).", "Magnetism: ferromagnetic, with a net moment of 2.97 μB per formula unit (μ₀M = 0.824 T). The moments within atomic spheres, whose radii are about 0.4 of each atom's shortest bond and so grow with it, are Zr −0.37, Fe 1.81 μB. The opposed moments on Zr are too small to count in the order's name, and over 0.5 μB they would make it ferrimagnetic.", "This is the lowest state found from 12 collinear starts. On the structure relaxed from parallel spins, rougher runs with fewer k-points give the states these energies in meV per Fe, by the share of Fe–Fe pairs that are opposed: parallel, 0; 1/4 at 2.46 Å and half at 4.26 Å, +63; 1/3 at 2.46 Å and 2/3 at 4.26 Å (1.3 μB on Fe), +109; 2/3 at 2.46 Å and 2/3 at 4.26 Å (1.0 μB on Fe), +130. With each relaxed and with the full k-points, the best other state lies 54 meV per Fe higher. The list leaves out further states, from +160 up.", "Band gap (PBE+D3): none, so it is a metal. The density of states at the Fermi level, averaged over about 0.1 eV, is 0.72 per eV per atom. Its spin polarisation is 15%, in favour of the minority spin."]}, "run_times": {"this_calculation": ["PBE+D3 single point, 9 runs (spin-polarised): from 3 s (6 atoms, 7×7×7 k-mesh, light settings) to 22 s (12 atoms, 256 k-points, light settings) on 4 vCPUs (AMD EPYC), summing to 84 s.", "PBE+D3 relaxation (6 atoms, 432 k-points, spin-polarised, 5 steps): 14 s on 4 vCPUs (AMD EPYC).", "PBE+D3 relaxation (12 atoms, 256 k-points, spin-polarised, 6 steps): 9 s on 16 vCPUs (AMD EPYC).", "PBE+D3 single point, 10 runs: from 4 s (6 atoms, 8×8×8 k-mesh, spin-polarised, light settings) to 29 s (12 atoms, 500 k-points, spin-polarised) on 4 vCPUs (AMD EPYC), summing to 2.0 min.", "PBE+D3 single point with band energies (6 atoms, 1,024 k-points, bands at 108 k-points, spin-polarised): 21 s on 4 vCPUs (AMD EPYC).", "s-dftd3, D3 dispersion energies at several volumes (6 atoms): 1 s on 4 vCPUs (Intel Xeon).", "Together these used 18 vCPU-minutes."]}}